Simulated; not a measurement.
{"formula": "CaLaNi4Sn2", "space_group": "P-6m2", "property": "relaxed structure and formation energy", "method": {"name": "r²SCAN", "program": "dft", "known_error": "On alloys and other crystals with few anions or none in our tests, it missed measured formation enthalpies by 0.05 eV per atom and volumes by 1.5% on average. Its competing phases and elements may have used any of our builds. Put on one zero, their energies agreed within 0.13 meV per atom in nine of ten, but about one magnetic run in fifty ended in another state."}, "notes": ["A learned potential took the relaxation's first steps, and DFT finished it. No distortion of lower symmetry was looked for, except any that an order of spins or orbitals brings, so the crystal may be unstable against one.", "The values with spin–orbit coupling rest on a further run, with no atom moved. All the others leave it out.", "The hull is built from a list of measured and predicted phases of these elements, in the same method. Most of those were relaxed by a learned potential and then loosely by DFT, which in a few left the potential's cell as it was.", "In our tests the cohesive energies of 22 transition metals missed by 0.4 eV per atom on average, and a compound carries its elements' errors in proportion.", "The states at the Fermi level are averaged over about 0.1 eV.", "A label such as Ni1 counts that element's sites, in the structure's order.", "Our list of phases has no other structure of this formula, so none was compared.", "r²SCAN puts grey tin, the reference for Sn, about 0.1 eV per atom too far below white tin, the metal (against the real difference in Mehl et al., arXiv:2010.07168). So a metal's formation energy can be about 0.1 eV too high for each Sn atom, as our fit to measured intermetallics also finds, with a wide scatter. That changes its energy above the hull only where elemental Sn is a competing phase."], "values": {"formation_energy_eV_per_atom": -0.396, "energy_above_hull_meV_per_atom": 62, "cohesive_energy_eV_per_atom": 4.29, "band_gap_eV": 0.0, "states_at_fermi_level_per_eV_per_atom": 0.62, "unenhanced_sommerfeld_coefficient_mJ_per_K2_per_mol_of_atoms": 1.46, "density_g_per_cm3": 6.8, "volume_Å3_per_atom": 19.87, "magnetic_order": "none", "formation_energy_with_spin_orbit_eV_per_atom": -0.397, "band_gap_with_spin_orbit_eV": 0.0, "states_at_fermi_level_with_spin_orbit_per_eV_per_atom": 0.62, "dimensions_of_bonding": 3, "is_polar": false, "nearest_neighbours_Å": {"Ni–Sn": 2.53, "La–Ni": 2.8, "Ca–Ni": 2.85}, "neighbours": {"Ca": "8 Ni (2 at 2.85 and 6 at 3.24 Å, the nearest two 180° apart) and 6 Sn at 3.43 Å", "La": "8 Ni (2 at 2.80 and 6 at 3.21 Å, the nearest two 180° apart) and 6 Sn at 3.55 Å", "Ni1": "3 Sn at 2.56 Å, 3 Ni at 2.64 Å, 1 Ca at 2.85 Å and 3 La at 3.21 Å", "Ni2": "3 Sn at 2.53 Å, 3 Ni at 2.64 Å, 1 La at 2.80 Å and 3 Ca at 3.24 Å", "Sn": "6 Ni (3 at 2.53 and 3 at 2.56 Å), 3 Ca at 3.43 Å and 3 La at 3.55 Å [distorted icosahedron]"}, "lowest_mixture_of_other_formulas": [{"formula": "LaNi2Sn2", "space_group": "P2_1/m", "share_of_atoms": 0.469, "formation_energy_eV_per_atom": -0.578, "structure_is_from": "OQMD"}, {"formula": "Ca2Sn", "space_group": "Pnma", "share_of_atoms": 0.188, "formation_energy_eV_per_atom": -0.766, "structure_is_from": "the Materials Project"}, {"formula": "LaNi5", "space_group": "P6/mmm", "share_of_atoms": 0.188, "formation_energy_eV_per_atom": -0.235}, {"formula": "Ni", "share_of_atoms": 0.156}], "energy_above_that_mixture_meV_per_atom": 62}, "structure": {"cell": {"a": 4.353, "c": 9.687}, "sites": [["Ca", "1a", 0, 0, 0], ["La", "1d", "1/3", "2/3", 0.5], ["Ni", "2g", 0, 0, 0.2938], ["Ni", "2h", "1/3", "2/3", 0.2112], ["Sn", "2i", "2/3", "1/3", 0.2414]], "relaxed_in": "r²SCAN", "before_relaxation": {"source": "a calculated one from the Open Quantum Materials Database", "space_group": "P-6m2", "cell": {"a": 4.389, "c": 9.524}, "sites": [["Ca", "1a", 0, 0, 0], ["La", "1d", "1/3", "2/3", 0.5], ["Ni", "2g", 0, 0, 0.2991], ["Ni", "2h", "1/3", "2/3", 0.2056], ["Sn", "2i", "2/3", "1/3", 0.2403]]}}, "notes_on_the_results": {"notes": ["The formation energy is relative to fcc Ca, double hcp La, ferromagnetic fcc Ni and grey Sn.", "No lower state came from starting with parallel or opposed spins."]}, "run_times": {"relaxation_and_ground_state": ["The learned potential PET-OMat, first guess at the structure, which DFT may not use (8 atoms): 7 s on 4 vCPUs (AMD EPYC).", "r²SCAN single point, 11 runs: from 13 s (8 atoms, 256 k-points, light settings) to 35 s (16 atoms, 128 k-points, spin-polarised, light settings) on 4 vCPUs (AMD EPYC), summing to 4.0 min.", "r²SCAN relaxation (8 atoms, 324 k-points, 6 steps): 28 s on 4 vCPUs (AMD EPYC).", "r²SCAN single point with band energies (8 atoms, 324 k-points, bands at 128 k-points): 42 s on 4 vCPUs (AMD EPYC).", "r²SCAN single point with density of states (8 atoms, 147 k-points, 1,176-point k-mesh for the density of states): 25 s on 4 vCPUs (AMD EPYC).", "r²SCAN+SOC single point with density of states (8 atoms, 147 k-points, 1,176-point k-mesh for the density of states): 21 s on 16 vCPUs (AMD EPYC).", "Together these used 28 vCPU-minutes."]}}